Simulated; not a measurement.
{"formula": "MgCd2Te3", "space_group": "Cc", "property": "effective masses", "method": {"name": "r²SCAN+rVV10 without spin–orbit coupling or phonons, as the bare bands' conductivity masses, averaged over each edge's carriers at 300 K", "program": "The DFT code and BoltzTraP2 26.3.1", "known_error": "In our tests against HSE06 with spin–orbit coupling, r²SCAN's mean masses were 8% off for the electrons of 12 semiconductors and 13% off for the holes of nine, which were mostly too light."}, "notes": ["A carrier's mass is the harmonic mean over directions.", "The distance to the next band is the least at one k-point, among the states within 0.1 eV of the edge.", "Spin–orbit coupling on its heavy atoms can change the masses markedly.", "The remaining notes are on the crystal's structure and ground state.", "The gap in r²SCAN+rVV10 is typically 20 to 30% too narrow, by our tests.", "With spin–orbit coupling a gap in r²SCAN+rVV10 is usually too narrow, so it needn't be nearer the real one than the gap without."], "structure": {"cell": {"a": 7.946, "b": 13.766, "c": 7.953, "beta": 109.47}, "sites": [["Mg", "4a", 0, 0.0829, 0], ["Cd", "4a", 0.0007, 0.2493, 0.5018], ["Cd", "4a", 0.0013, 0.4166, 0.0012], ["Te", "4a", 0.3715, 0.0836, 0.1244], ["Te", "4a", 0.3776, 0.2522, 0.6251], ["Te", "4a", 0.3784, 0.4189, 0.1291]], "relaxed_in": "r²SCAN+rVV10", "starting_structure": "a calculated one from the Alexandria database"}, "values": {"electron_mass_mₑ": 0.15, "electron_masses_by_direction_mₑ": {"at 11° from [101]": 0.14, "across that direction": 0.15}, "electron_density_of_states_mass_mₑ": 0.14, "effective_density_of_conduction_states_at_300_K_per_cm3": 1.3e+18, "conduction_bottom_at": "Γ", "distance_to_the_next_conduction_band_eV": 0.73, "hole_mass_mₑ": 0.7, "hole_masses_by_direction_mₑ": {"at 3° from [101]": 0.66, "at 3° from [10−1]": 0.7, "along b": 0.75}, "hole_density_of_states_mass_mₑ": 1.9, "effective_density_of_valence_states_at_300_K_per_cm3": 6.6e+19, "valence_top_at": "Γ", "distance_to_the_next_valence_band_eV": 0.0}, "ground_state": {"method": "r²SCAN+rVV10", "program": "dft", "energy_above_hull_meV_per_atom": 2, "magnetic_order": "none"}, "notes_on_the_results": {"notes": ["Two bands meet at the valence top."]}, "run_times": {"this_property": ["r²SCAN+rVV10 single point with band energies, 6 runs (12 atoms, 3×3×3 k-mesh): from 14 s (bands at 46 k-points) to 79 s (bands at 274 k-points) on 16 vCPUs, summing to 4.6 min.", "BoltzTraP2, band interpolation and Boltzmann transport (12 atoms, 5 bands, 815 irreducible k-points): 23 s on 4 vCPUs (AMD EPYC).", "Together these used 75 vCPU-minutes."]}}